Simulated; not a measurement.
{"formula": "CoP4O11", "space_group": "P2_1/c", "property": "Bader charges", "method": {"name": "r²SCAN+U (U = 2.3 eV on Co), with Bader's analysis of the density", "program": "our DFT code", "known_error": "In our tests on over 100 crystals, our DFT code's and VASP's mean charges of an element differed by 0.01 e in the median, and by about 0.3 e at most, in perchlorates, where our DFT code's match a calculation with all the electrons."}, "notes": ["Sites are numbered by element in the order of the structure's list, and are given only where an element's atoms differ by 0.05 e or more.", "A Bader charge is not an oxidation state: in a salt it's usually smaller, and in an alloy it also counts how the atoms share the space.", "Our own script averages the atoms' charges, and gives any maximum of the density on a bond between two like atoms of a non-metal or metalloid to those atoms.", "The remaining notes are on the crystal's structure and ground state.", "In our tests on oxides, the gap in r²SCAN with a U missed measured ones by 0.5 eV on average, and was about as often too wide as too narrow.", "r²SCAN+U can choose the wrong magnetic order, or give one to a crystal that really has none."], "caution": "The crystal's structure or ground state is in some doubt; see the notes after the results.", "values": {"mean_charges_e": {"Co": 1.57, "P": 3.88, "O": -1.55}, "charges_of_unlike_sites_e": {"O1": -1.5, "O2": -1.51, "O3": -1.52, "O4": -1.51, "O5": -1.59, "O6": -1.6, "O7": -1.54, "O8": -1.53, "O9": -1.61, "O10": -1.59, "O11": -1.59}, "mean_basin_volumes_Å3": {"Co": 9.1, "P": 2.9, "O": 16.4}}, "structure": {"cell": {"a": 5.374, "b": 22.308, "c": 7.461, "beta": 110.2}, "sites": [["Co", "4e", 0.0044, 0.1141, 0.3707], ["P", "4e", 0.3077, 0.072, 0.8118], ["P", "4e", 0.3219, 0.6783, 0.5522], ["P", "4e", 0.3957, 0.6955, 0.9654], ["P", "4e", 0.4019, 0.0355, 0.2061], ["O", "4e", 0.0733, 0.076, 0.6396], ["O", "4e", 0.0862, 0.655, 0.4031], ["O", "4e", 0.1914, 0.6825, 0.0499], ["O", "4e", 0.2192, 0.0454, 0.3108], ["O", "4e", 0.2324, 0.0451, 0.9793], ["O", "4e", 0.2538, 0.6943, 0.7337], ["O", "4e", 0.3409, 0.5658, 0.2524], ["O", "4e", 0.3519, 0.1632, 0.4856], ["O", "4e", 0.4289, 0.1357, 0.8837], ["O", "4e", 0.4473, 0.5369, 0.7036], ["O", "4e", 0.462, 0.7334, 0.4974]], "relaxed_in": "r²SCAN+U (U = 2.3 eV on Co)", "starting_structure": "a measured one from the Crystallography Open Database"}, "ground_state": {"method": "r²SCAN+U", "program": "our DFT code", "energy_above_hull_meV_per_atom": 0, "magnetic_order": "ferromagnetic", "kind_of_order_is_decided_in_this_method": false}, "notes_on_the_results": {"notes": ["The basins leave out 4% of the cell, where the density is under 0.001 electrons per bohr³.", "The remaining notes are on the crystal's structure and ground state.", "The magnetic order is undecided, since the lowest states are too close to rank with confidence.", "The gap depends on the order: in r²SCAN+U and on the same k-points, another state, with opposed spins and no net moment, has a gap that is 0.14 eV wider."]}, "run_times": {"this_property": ["Our DFT code, r²SCAN+U single point with Bader charges (64 atoms, 48 k-points, spin-polarised): 3.4 min on 16 vCPUs (AMD EPYC)."]}}